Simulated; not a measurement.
{"formula": "Ba3YRhO6", "space_group": "R-3c", "property": "Seebeck coefficient against doping and temperature", "of": {"carriers": "holes"}, "method": {"name": "Boltzmann equation at a constant relaxation time, on HSE06's bands with spin–orbit coupling, as our own script fitted them to its levels and r²SCAN's", "program": "The DFT code and BoltzTraP2 26.3.1", "known_error": "In our only tests with gaps over 1 eV in r²SCAN, on three oxides and TiCoSb, whose gaps reach 2.2 eV, it fell short of all 14 measured coefficients, typically by a third."}, "notes": ["BoltzTraP2 interpolated the bands from 107 k-points that symmetry leaves distinct, and misses further points near the edges by about 2 meV.", "Each mass is that of one parabolic band with as many holes and the same conductivity or Seebeck coefficient.", "The values without an axis are for grains of all orientations side by side.", "While one sign of carrier conducts, the coefficient depends on how the relaxation time changes with energy, and not on its length. The second set of values has scattering in proportion to the density of states, which in doped crystals missed measurements by more, nearly always falling short, and sometimes had the wrong sign.", "Doping only moves the Fermi level in the static crystal's bands, which is crude at 10²¹ per cm³. Phonon drag and polarons are left out, and whether the crystal can be so doped or so heated isn't calculated.", "The remaining notes are on the crystal's structure and ground state.", "In our tests on compounds of Rh, Ir, Pd, Pt or Au with oxygen or a halogen, the gap in r²SCAN was typically 30 to 50% narrower than HSE06's, which may itself be too wide."], "caution": "Some of these results are doubtful; see the notes after them.", "structure": {"cell": {"a": 10.295, "c": 11.566}, "sites": [["Ba", "18e", 0.3677, 0, 0.25], ["Y", "6a", 0, 0, 0.25], ["Rh", "6b", 0, 0, 0], ["O", "36f", 0.0187, 0.1684, 0.3864]], "relaxed_in": "r²SCAN", "starting_structure": "a guess, made by putting other elements into another crystal's structure, and relaxing or resizing it with learned potentials"}, "values": {"net_doping_per_cm3": [1e+18, 1e+19, 1e+20, 1e+21], "seebeck_coefficient_microvolt_per_K": {"300 K": [728, 530, 334, 148], "600 K": [806, 608, 410, 214], "900 K": [855, 656, 458, 262]}, "seebeck_coefficient_with_scattering_by_density_of_states_microvolt_per_K": {"300 K": [628, 430, 237, 72], "600 K": [743, 544, 347, 159], "900 K": [818, 619, 422, 232]}, "seebeck_coefficient_by_axis_microvolt_per_K": {"a": {"300 K": [720, 522, 328, 150], "600 K": [811, 612, 414, 221], "900 K": [853, 654, 456, 260]}, "c": {"300 K": [733, 535, 338, 147], "600 K": [803, 605, 407, 211], "900 K": [856, 657, 459, 264]}}, "conductivity_over_relaxation_time_1e18_per_ohm_m_s": {"300 K": [0.0041, 0.041, 0.4, 3.2], "600 K": [0.0022, 0.022, 0.22, 2.0], "900 K": [0.0016, 0.016, 0.16, 1.5]}, "conductivity_over_relaxation_time_by_axis_1e18_per_ohm_m_s": {"a": {"300 K": [0.0024, 0.023, 0.23, 1.8], "600 K": [0.0013, 0.013, 0.13, 1.1], "900 K": [0.00094, 0.0094, 0.093, 0.88]}, "c": {"300 K": [0.0076, 0.076, 0.74, 6.2], "600 K": [0.0041, 0.041, 0.41, 3.6], "900 K": [0.003, 0.03, 0.29, 2.8]}}, "fermi_level_below_the_valence_band_top_eV": {"300 K": [-0.15, -0.09, -0.03, 0.04], "600 K": [-0.38, -0.26, -0.14, -0.02], "900 K": [-0.63, -0.45, -0.27, -0.08]}, "conductivity_mass_in_electron_masses": {"300 K": [6.9, 6.9, 7.1, 8.8], "600 K": [13, 13, 13, 14], "900 K": [17, 17, 18, 19]}, "seebeck_mass_in_electron_masses": {"300 K": [6.2, 6.2, 6.2, 6.0], "600 K": [5.6, 5.6, 5.6, 5.4], "900 K": [5.5, 5.5, 5.5, 5.4]}, "highest_power_factor_over_relaxation_time_1e10_W_per_m_K2_s": {"300 K": 7.5, "600 K": 9.1, "900 K": 10}, "doping_at_that_power_factor_per_cm3": {"300 K": 6e+20, "600 K": 1e+21, "900 K": 1e+21}, "seebeck_coefficient_at_that_power_factor_microvolt_per_K": {"300 K": 184, "600 K": 214, "900 K": 262}, "gap_of_these_bands_eV": 3.86}, "ground_state": {"method": "r²SCAN", "program": "dft", "energy_above_hull_meV_per_atom": 0, "magnetic_order": "none"}, "notes_on_the_results": {"notes": ["The holes are so heavy that they may hop rather than move in bands, which the calculation assumes.", "The bands are r²SCAN's, corrected by a fit to HSE06's own levels at 48 k-points. Near the edges the fit misses a point that is left out of it by about 10 meV, on average.", "The bands have a gap of 3.86 eV, against a gap of 2.52 eV in r²SCAN with spin–orbit coupling.", "Within 0.3 eV of their top, the valence bands have maxima at Γ (one valley), at the zone-boundary point k = (0, 1, 0.5) (one valley, 0.09 eV lower), at a point near k = (0, 0.63, 0.17) (6 valleys, 0.17 eV lower), at the zone-boundary point k = (0, 1, 0.5) (one valley, 0.21 eV lower) and further off at other points. Here k is in the reciprocal axes of the conventional cell. Near the conduction band's bottom the fit misses one of HSE06's own levels by 66 meV. Valleys with a barrier of under 15 meV between them count as one.", "The highest power factor is sought among the dopings of 10¹⁷ to 10²¹ per cm³ that give the coefficient the carriers' own sign, and leave the Fermi level within 0.5 eV of the gap. At 600 and 900 K it is still rising at one of those limits."]}, "run_times": {"this_property": ["r²SCAN+SOC single point with band energies, 4 runs (22 atoms, 32 k-points): from 14 s (bands at 6 k-points) to 68 s (bands at 81 k-points) on 16 vCPUs (AMD EPYC), summing to 2.5 min.", "Gaussian-process model of a hybrid's correction to the bands, 4 runs: 1 to 2 s each on 4 vCPUs (Intel Xeon), summing to 6 s.", "HSE06+SOC single point with band energies, 7 runs (22 atoms, 3×3×3 k-mesh, bands at 6 k-points, light settings): 2.2 to 4.2 min each on 32 vCPUs, summing to 18 min.", "BoltzTraP2, band interpolation and Boltzmann transport (22 atoms, 14 bands, 107 irreducible k-points): 4 s on 4 vCPUs (Intel Xeon).", "BoltzTraP2, band interpolation and search for valleys (22 atoms, 14 bands, 107 irreducible k-points): 2 s on 4 vCPUs (Intel Xeon).", "Together these used 10 vCPU-hours."]}}